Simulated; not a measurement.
{"formula": "Dy", "space_group": "P6_3/mmc", "property": "sound speeds, the Debye temperature, and rough estimates of the thermal conductivity", "method": {"name": "Christoffel's equation for sound, starting from the crystal as relaxed in PBE", "program": "dft", "run_in": "PBE", "by_quantity": ["Debye temperature, longitudinal speed of sound, transverse speed of sound: PBE, from the elastic constants"], "in_general": "The elastic constants, from strained cells in the ground state's own method, give the speeds and the Debye temperature. Cahill's model gives the conductivity of a glass, and Slack's formula a rough one for the crystal, with no scattering calculated and the anharmonicity guessed from Poisson's ratio. In our test on 51 measured crystals, with r²SCAN's elastic constants, Slack's was typically off by a factor of 2.6, either way. The ground state's own program gives the stresses. Our own scripts fit the elastic constants to them, and apply the published formulas.", "caveats": ["Our PAW files hold the 4f electrons of Dy in the core, as those of a trivalent ion, so its 4f moments and levels are left out unless a method treats that shell by name."]}, "structure": {"cell": {"a": 3.619, "c": 5.631}, "sites": [["Dy", "2c", "1/3", "2/3", 0.25]], "relaxed_in": "PBE", "starting_structure": "a measured one from the Crystallography Open Database"}, "values": {"longitudinal_sound_speed_of_a_polycrystal_in_km/s": 2.96, "shear_sound_speed_of_a_polycrystal_in_km/s": 1.74, "Debye_mean_of_the_sound_speeds_in_km/s": 1.92, "highest_sound_speed_in_any_direction_in_km/s": 3.14, "lowest_sound_speed_in_any_direction_in_km/s": 1.73, "acoustic_impedance_of_a_polycrystal_in_MRayl": 25.0, "Debye_temperature_from_the_elastic_constants_in_K": 180, "least_lattice_thermal_conductivity_at_300_K_by_Cahill's_model_in_W/(m_K)": 0.35, "lattice_thermal_conductivity_at_300_K_by_Slack's_formula_in_W/(m_K)": null}, "notes_on_the_results": {"notes": ["Sound, from the elastic constants by the DFT code's PBE: in a polycrystal 2.96 km/s lengthwise and 1.74 in shear, from a bulk modulus of 40.3 GPa, a shear modulus of 25.4 GPa and a density of 8.45 g/cm³. Its acoustic impedance is 25.0 MRayl.", "The three waves' speeds in km/s are 2.89, 1.73 and 1.73 along a; 3.14, 1.73 and 1.73 along c. Over all directions they range from 1.73 to 3.14.", "Debye temperature: 180 K, from a mean speed of 1.92 km/s, which is over the single crystal's directions and weights the slowest waves most.", "Cahill's model gives 0.35 W/(m K) at 300 K for the conductivity that its lattice would have as a glass, which is roughly the least that it could have.", "In PBE it is a metal, whose electrons carry and scatter heat, so Slack's estimate is left out."]}, "run_times": {"this_calculation": ["PBE relaxation in a fixed cell for the elastic constants, 2 runs (2 atoms, 7,935 k-points, 1 step): 3 s each on 4 vCPUs (AMD EPYC).", "PBE relaxation in a fixed cell for the elastic constants, 2 runs (2 atoms, 7,935 k-points, 3 steps): 21 to 24 s each on 16 vCPUs (Intel Xeon).", "Together these used 12 vCPU-minutes."]}}